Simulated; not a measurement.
{"series": "Substitutes for Si, and its vacancy, at the basal 30° Shockley partial (Si core) in 4H-SiC", "what_changes": "the defect", "about": "These values are gathered from the members' own records, and the series may have further members that aren't given here. A pair of members is compared in the methods that have both. The methods disagree on it if two put it in opposite orders, each by more than any stated margin, and it's otherwise too close to tell if one is within that margin. Signs are counted likewise. A percentage is null where the mean size is within the margin. Agreement between methods doesn't show that they're right.", "quantities": [{"quantity": "the binding energy at the best place found, with the Fermi level at mid-gap unless a note says otherwise, in eV (positive for attraction)", "methods_and_checks": ["Plane-wave PAW DFT, on periodic arrays of dislocations 1 to 4 nm apart. r²SCAN relaxed the structures, and the other methods are single points. This kind of calculation missed its small check against measurements. In Si, r²SCAN binds neutral O 44% and neutral B 90% more strongly than measured, and neutral Au 53% more weakly, though measurements average over sites. A weaker check of sites, mostly against images of nitride alloys, passed with 9 of 10: in eight cases in GaN, AlN and diamond (four from one experiment) r²SCAN puts the solute on the observed side of the core, as its size alone would, and in GaN it picks the dislocation that gathers more Al, but not the one that gathers more Mg. Binding energies in other hosts, and the charge levels, are unchecked."], "members": [{"member": "vacancy", "note": "Its charge is +1 at the core and +1 in the perfect crystal.", "r²SCAN": 2.25, "HSE06": 2.2, "dielectric-dependent r²SCAN hybrid": 2.32}, {"member": "Be", "note": "Its charge is 0 at the core and −2 in the perfect crystal.", "r²SCAN": 1.91, "HSE06": 2.16, "dielectric-dependent r²SCAN hybrid": 2.08}, {"member": "B", "note": "Its charge is +1 at the core and −1 in the perfect crystal.", "r²SCAN": 1.05, "HSE06": 1.23, "dielectric-dependent r²SCAN hybrid": 1.19}, {"member": "C", "r²SCAN": 1.64, "HSE06": 1.6, "dielectric-dependent r²SCAN hybrid": 1.69}, {"member": "N", "note": "Its charge is 0 at the core and +1 in the perfect crystal. The guest has left its site and is bonded to Si, as when it changes places with a neighbour, both at the core and in the perfect crystal.", "r²SCAN": 1.93, "HSE06": 1.76, "dielectric-dependent r²SCAN hybrid": 2.01}, {"member": "Mg", "note": "Its charge is 0 at the core and −2 in the perfect crystal.", "r²SCAN": 1.3, "HSE06": 1.58, "dielectric-dependent r²SCAN hybrid": 1.44}, {"member": "Al", "note": "Its charge is −1 at the core and −1 in the perfect crystal.", "r²SCAN": 0.35, "HSE06": 0.36, "dielectric-dependent r²SCAN hybrid": 0.37}, {"member": "P", "note": "Its charge is +1 at the core and +1 in the perfect crystal.", "r²SCAN": 0.77, "HSE06": 0.73, "dielectric-dependent r²SCAN hybrid": 0.78}, {"member": "Sc", "note": "Its charge is −1 at the core and −1 in the perfect crystal.", "r²SCAN": 1.03, "HSE06": 1.04, "dielectric-dependent r²SCAN hybrid": 1.07}, {"member": "Ti", "r²SCAN": 0.63, "HSE06": 0.63, "dielectric-dependent r²SCAN hybrid": 0.64}, {"member": "V", "r²SCAN": 0.66, "HSE06": 0.65, "dielectric-dependent r²SCAN hybrid": 0.67}, {"member": "Cr", "r²SCAN": 0.48, "HSE06": 0.43, "dielectric-dependent r²SCAN hybrid": 0.45}, {"member": "Fe", "note": "Its charge is 0 at the core and −1 in the perfect crystal.", "r²SCAN": 1.03, "HSE06": 1.04, "dielectric-dependent r²SCAN hybrid": 0.98}, {"member": "Ni", "note": "Its charge is 0 at the core and −1 in the perfect crystal.", "r²SCAN": 1.66, "HSE06": 1.59, "dielectric-dependent r²SCAN hybrid": 1.45}, {"member": "Cu", "note": "Its charge is 0 at the core and −1 in the perfect crystal.", "r²SCAN": 2.11, "HSE06": 2.36, "dielectric-dependent r²SCAN hybrid": 2.26}, {"member": "Ga", "note": "Its charge is −1 at the core and −1 in the perfect crystal.", "r²SCAN": 0.31, "HSE06": 0.32, "dielectric-dependent r²SCAN hybrid": 0.32}, {"member": "Ge", "r²SCAN": 0.16, "HSE06": 0.14, "dielectric-dependent r²SCAN hybrid": 0.16}, {"member": "As", "note": "Its charge is +1 at the core and +1 in the perfect crystal.", "r²SCAN": 0.81, "HSE06": 0.76, "dielectric-dependent r²SCAN hybrid": 0.82}, {"member": "Nb", "note": "Its charge is +1 at the core and +1 in the perfect crystal.", "r²SCAN": 0.78, "HSE06": 0.75, "dielectric-dependent r²SCAN hybrid": 0.78}, {"member": "Mo", "r²SCAN": 0.72, "HSE06": 0.71, "dielectric-dependent r²SCAN hybrid": 0.72}, {"member": "In", "note": "Its charge is −1 at the core and −1 in the perfect crystal.", "r²SCAN": 0.76, "HSE06": 0.74, "dielectric-dependent r²SCAN hybrid": 0.78}, {"member": "Sn", "r²SCAN": 0.62, "HSE06": 0.6, "dielectric-dependent r²SCAN hybrid": 0.63}, {"member": "Ta", "note": "Its charge is +1 at the core and +1 in the perfect crystal.", "r²SCAN": 0.74, "HSE06": 0.75, "dielectric-dependent r²SCAN hybrid": 0.76}, {"member": "W", "note": "Its charge is +1 at the core and +1 in the perfect crystal.", "r²SCAN": 0.87, "HSE06": 0.85, "dielectric-dependent r²SCAN hybrid": 0.88}], "agreement": {"margin": 0.03, "all methods": {"on_each_member's_sign": {"agree": 24, "disagree": 0}, "on_each_pair's_order": {"agree": 253, "disagree": 1, "too_close_to_tell": 22}}, "HSE06 against r²SCAN": {"on_each_member's_sign": {"agree": 24, "disagree": 0}, "on_each_pair's_order": {"agree": 253, "disagree": 1, "too_close_to_tell": 22}, "mean_difference": 0.0171, "mean_absolute_difference_as_percent_of_the_mean_size": 6.6, "mean_absolute_difference_in_changes_between_members_as_percent_of_their_mean_size": 16.1}, "dielectric-dependent r²SCAN hybrid against r²SCAN": {"on_each_member's_sign": {"agree": 24, "disagree": 0}, "on_each_pair's_order": {"agree": 260, "disagree": 0, "too_close_to_tell": 16}, "mean_difference": 0.0283, "mean_absolute_difference_as_percent_of_the_mean_size": 5.1, "mean_absolute_difference_in_changes_between_members_as_percent_of_their_mean_size": 11.8}}}]}